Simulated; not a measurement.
{"formula": "LaNi2Zn3", "space_group": "P6/mmm", "property": "relaxed structure and formation energy", "method": {"name": "r²SCAN", "program": "dft", "known_error": "On alloys and other crystals with few anions or none in our tests, it missed measured formation enthalpies by 0.05 eV per atom and volumes by 1.5% on average. Its competing phases and elements may have used one too. Put on one zero, their energies agreed within 0.13 meV per atom in nine of ten, but about one magnetic run in fifty ended in another state."}, "notes": ["A learned potential took the relaxation's first steps, and DFT finished it. No distortion of lower symmetry was looked for, except any that an order of spins or orbitals brings, so the crystal may be unstable against one.", "The hull is built from a list of measured and predicted phases of these elements, in the same method. Most of those were relaxed by a learned potential and then loosely by DFT, which in a few left the potential's cell as it was.", "In our tests the cohesive energies of 22 transition metals missed by 0.4 eV per atom on average, and a compound carries its elements' errors in proportion.", "The states at the Fermi level are averaged over about 0.1 eV.", "The formation energy is relative to double hcp La, ferromagnetic fcc Ni and hcp Zn.", "The relaxed crystal is itself among the listed phases, one from the Materials Project."], "caution": "Some of these results are doubtful; see the notes after them.", "values": {"formation_energy_eV_per_atom": -0.353, "energy_above_hull_meV_per_atom": 14, "cohesive_energy_eV_per_atom": 3.3, "band_gap_eV": 0.0, "states_at_fermi_level_per_eV_per_atom": 0.67, "unenhanced_sommerfeld_coefficient_mJ_per_K2_per_mol_of_atoms": 1.57, "density_g_per_cm3": 7.76, "volume_Å3_per_atom": 16.13, "magnetic_order": "none", "dimensions_of_bonding": 3, "is_polar": false, "nearest_neighbours_Å": {"Ni–Zn": 2.52, "La–Ni": 3.04}, "neighbours": {"La": "6 Ni at 3.04 Å, 12 Zn at 3.32 Å and 2 La at 4.03 Å", "Ni": "6 Zn at 2.52 Å, 3 Ni at 3.04 Å and 3 La at 3.04 Å", "Zn": "4 Ni at 2.52 Å, 4 Zn at 2.63 Å and 4 La at 3.32 Å [icosahedron]"}, "lowest_mixture_of_other_formulas": [{"formula": "LaNi3Zn2", "space_group": "P6/mmm", "share_of_atoms": 0.429, "formation_energy_eV_per_atom": -0.365, "structure_is_by_analogy": true}, {"formula": "LaNi2Zn9", "space_group": "I4_1/amd", "share_of_atoms": 0.286, "formation_energy_eV_per_atom": -0.315, "structure_is_from": "Alexandria"}, {"formula": "LaNiZn2", "space_group": "Cmcm", "share_of_atoms": 0.286, "formation_energy_eV_per_atom": -0.406, "structure_is_by_analogy": true}], "energy_above_that_mixture_meV_per_atom": 10}, "structure": {"cell": {"a": 5.266, "c": 4.031}, "sites": [["La", "1a", 0, 0, 0], ["Ni", "2c", "1/3", "2/3", 0], ["Zn", "3g", 0.5, 0, 0.5]], "relaxed_in": "r²SCAN", "before_relaxation": {"source": "a calculated one from the Materials Project", "space_group": "P6/mmm", "cell": {"a": 5.27, "c": 4.026}, "sites": [["La", "1a", 0, 0, 0], ["Ni", "2c", "1/3", "2/3", 0], ["Zn", "3g", 0.5, 0, 0.5]]}}, "notes_on_the_results": {"notes": ["The crystal lies 14 meV per atom above another structure of this formula, one built by analogy with a form of CaNi₂Zn₃, in space group P6/mmm too but with its atoms arranged differently. That structure has a formation energy of −0.367 eV per atom and 16.1 Å³ per atom, and is listed with 18 atoms in its primitive cell. On its own mesh of k-points, that structure's gap is zero in r²SCAN.", "No lower state came from starting with parallel or opposed spins."]}, "run_times": {"relaxation_and_ground_state": ["The learned potential PET-OMat, first guess at the structure, which DFT may not use (6 atoms): 7 s on 4 vCPUs (AMD EPYC).", "r²SCAN single point, 13 runs: from 5 s (6 atoms, 441 k-points, spin-polarised, light settings) to 22 s (12 atoms, 216 k-points, spin-polarised, light settings) on 4 vCPUs, summing to 2.2 min.", "r²SCAN single point (12 atoms, 240 k-points, spin-polarised, light settings): 5 s on 16 vCPUs (AMD EPYC).", "r²SCAN relaxation (6 atoms, 441 k-points, 6 steps): 10 s on 16 vCPUs (AMD EPYC).", "r²SCAN single point with band energies (6 atoms, 640 k-points, bands at 209 k-points): 9 s on 4 vCPUs (Intel Xeon 6975P-C).", "Together these used 14 vCPU-minutes."]}}